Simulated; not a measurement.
{"formula": "Mg2C", "space_group": "Fm-3m", "property": "point defect", "of": {"defect": "Li on Mg's site"}, "method": {"name": "DD-RSH-CAM supercell at one k-point, with the atoms held where r²SCAN left them after a search in PBEsol, and corrected for its size", "program": "VASP 6.6.1, with our DFT code for the band gap and the permittivities, and pydefect 0.10.1 for the correction", "known_error": "Four deep acceptors' levels were 0.4 to 1.2 eV deeper than measured."}, "notes": ["Charges from +1 to −1 were calculated, in a supercell of 60 atoms whose images lie 10.1 Å apart. There, at one mean-value k-point, away from Γ, VASP relaxed eight defect structures with PBEsol, and then, with r²SCAN, the best at each charge that the defect held. A relaxation stops, often at its first step in the second functional, once it is predicted to gain under 4 meV more in the first or 8 meV in the second, and that gain is counted. One that runs out of steps may have up to 50 meV left. The size correction (after Kumagai and Oba) uses a static permittivity of 15.1.", "Only the nearest neighbours are listed, so longer bonds may be left out.", "A shallow level's depth isn't the hybrid's own, since the model takes its mass and permittivity from the study in r²SCAN.", "The remaining notes are on the crystal's structure and ground state.", "The gap in r²SCAN is typically 20 to 30% too narrow, by our tests."], "caution": "Some of these results are doubtful; see the notes after them.", "values": {"host_band_gap_eV": 1.55, "stable_charges": [0, -1], "transition_levels": [{"charges": "0/-1", "above_valence_band_eV": 0.09, "below_conduction_band_eV": 1.46, "kind": "shallow acceptor"}]}, "structure": {"cell": {"a": 5.422}, "sites": [["Mg", "8c", 0.25, 0.25, 0.25], ["C", "4a", 0, 0, 0]], "relaxed_in": "r²SCAN", "starting_structure": "a calculated one from the Materials Cloud three-dimensional crystals database, as copied in the data set Massive Atomic Diversity"}, "ground_state": {"method": "r²SCAN", "program": "our DFT code", "energy_above_hull_meV_per_atom": 161, "magnetic_order": "none"}, "notes_on_the_results": {"notes": ["VASP then ran DD-RSH-CAM on two of the defect's structures and on the perfect cell, with the atoms held. Those are the states that were stable in r²SCAN or might become so, and the hybrid hasn't tested any other charge. The valence-band top is the perfect cell's highest level, moved by r²SCAN's step from its k-point to the true top, and the gap of 1.5 eV is DD-RSH-CAM's by our DFT code. DD-RSH-CAM's share of exact exchange falls from 100% at short range to 13% at long range, which is the inverse of the crystal's electronic permittivity, and is half way between at 0.4 Å.", "As the Fermi level rises through the gap, the defect's charge goes from 0 to −1. (0/−1) is shallow: no deeper state of its hole was found, and a hydrogen-like model with a calculated band mass of 1.5 free-electron masses binds it by roughly 0.091 eV. No positive state was found to be stable in the gap.", "Counting from the valence-band top, the study from r²SCAN's energies, in HSE06's gap of 1.4 eV, has (0/−1) shallow, about 0.091 eV from the valence-band top by a hydrogen-like model.", "At a charge of −1, it has 4 C at 2.41 Å and 6 Mg at 2.56 to 2.61 Å, where Mg had 4 C at 2.35 Å and 6 Mg at 2.71 Å.", "In DD-RSH-CAM some of the charge is in a band at a charge of 0, so that state is left out.", "These further numbers aren't settled. A state at a charge of 0 isn't counted, since some of the charge is in a band. If it is counted, then by DD-RSH-CAM's own states, at 0 and −1, (0/−1) lies 0.14 eV above the valence-band top. The energy of so spread a hole depends on the cell. At its one k-point, the perfect crystal's highest filled level lies 0.32 eV below the valence-band top, and the hole gains up to 0.26 eV by exchange with itself."]}, "run_times": {"this_property": ["Our DFT code, r²SCAN DFPT permittivity and Born charges with their ground state (3 atoms, 7×7×7 k-mesh, further k-points of its own for the field's response): 6 s on 4 vCPUs (Intel Xeon 6975P-C).", "Our DFT code, RPA@r²SCAN dielectric matrix at one q-point with its ground state (3 atoms, 2×2×2 k-mesh, 358 empty bands, 150 eV screening cutoff): 2 s on 4 vCPUs (AMD EPYC).", "Our DFT code, DD-RSH-CAM single point (3 atoms, 7×7×7 k-mesh): 6 s on 16 vCPUs (AMD EPYC).", "Our DFT code, DD-RSH-CAM's screened stand-in single point with band energies (3 atoms, 7×7×7 k-mesh, bands at 3 k-points): 13 s on 16 vCPUs (AMD EPYC).", "Our DFT code, r²SCAN single point (3 atoms, 6×6×6 k-mesh): 4 s on 4 vCPUs (AMD EPYC).", "Our DFT code, HSE06 single point with band energies, 2 runs (3 atoms, 7×7×7 k-mesh): 7 s (bands at 1 k-point) and 10 s (bands at 3 k-points) on 16 vCPUs (AMD EPYC).", "Our DFT code, r²SCAN single point with band energies (3 atoms, 432 k-points, bands at 4 k-points): 4 s on 4 vCPUs (AMD EPYC).", "Our DFT code, r²SCAN DFPT Γ-point phonons, permittivity and Born charges with their ground state (3 atoms, 7×7×7 k-mesh, further k-points of its own for the field's response): 9 s on 4 vCPUs (AMD EPYC).", "pydefect, finite-size charge corrections, 8 runs: 2 s each on 4 vCPUs, summing to 16 s.", "Its runs, timed or not, include those on the perfect crystal, and the semilocal search for the defect's structures."]}}